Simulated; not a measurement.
{"formula": "PaHSeCl", "space_group": "R3m", "property": "plasma frequency and Fermi velocity", "method": {"name": "r²SCAN+rVV10", "program": "The DFT code and BoltzTraP2 26.3.1", "known_error": "In our tests on 28 metals, its plasma frequencies missed the measured ones by 13% in the median and were mostly too high, most of all in the magnets Fe and FeSn, at 1.7 and 2.6 times the measured."}, "notes": ["BoltzTraP2 interpolated the bands from 663 irreducible k-points. The sums over the Fermi surface are at 300 K, without spin–orbit coupling. The plasma frequency is Drude's, unscreened. All electrons are taken to have one mean free path λ, which isn't calculated. Correlations that make electrons heavier are left out.", "In reality an actinide's 5f bands are much changed by spin–orbit coupling and by correlation, which are left out, so these figures are only a rough guide wherever those bands reach the Fermi level.", "These are the figures of the magnetic order that is given, and can change much with that order.", "The remaining notes are on the crystal's structure and ground state.", "Few compounds of Pa have been made, so a missing competing phase is likelier than usual.", "A partly filled 5f shell has several states in r²SCAN, and a calculation can end in one that is up to 0.1 eV per atom above the lowest, with another gap and another ranking of the magnetic orders.", "r²SCAN puts the filled 5f levels of protactinium too high and the empty ones too low, which can close a gap, and then makes its magnetic order unreliable.", "r²SCAN+rVV10 can give a metal moments that are too large, or that the real one lacks, and can choose the wrong order."], "caution": "The crystal's structure or ground state is in some doubt; see the notes after the results.", "structure": {"cell": {"a": 3.89, "c": 19.653}, "sites": [["Pa", "3a", 0, 0, 0], ["H", "3a", 0, 0, 0.3282], ["Se", "3a", 0, 0, 0.7559], ["Cl", "3a", 0, 0, 0.5746]], "relaxed_in": "r²SCAN+rVV10", "starting_structure": "a calculated one from the Alexandria database"}, "values": {"plasma_frequency_eV": 0.68, "rms_fermi_velocity_1e5_m_per_s": 0.93, "resistivity_times_mean_free_path_1e-16_ohm_m2": 132, "lowest_plasma_frequency_eV": 0.33, "highest_plasma_frequency_eV": 0.79, "resistivity_times_mean_free_path_along_best_axis_1e-16_ohm_m2": 109, "resistivity_times_mean_free_path_along_worst_axis_1e-16_ohm_m2": 223, "spin_polarisation_of_current_percent": 100}, "ground_state": {"method": "r²SCAN+rVV10", "program": "dft", "energy_above_hull_meV_per_atom": 26, "magnetic_order": "ferromagnetic", "kind_of_order_is_decided_in_this_method": false}, "notes_on_the_results": {"notes": ["The plasma frequency is 0.79 eV in the ab plane and 0.33 along c, with a root mean square of 0.68.", "The resistivity times λ is 109 × 10⁻¹⁶ Ω m² in the ab plane and 223 along c, with a harmonic mean of 132.", "The mean plasma frequency is 0.68 eV for the majority spin and 0.00 eV for the minority spin, which add in squares. In these sums the two spins have 0.43 and 0.00 states per eV and atom. With one relaxation time, the current's spin polarisation is 100%, in favour of the majority spin.", "The remaining notes are on the crystal's structure and ground state.", "The ground state's moments on protactinium are the spins alone, without the orbital moments that spin–orbit coupling brings. The real moments on protactinium, and their order, may be quite different, or they may vanish.", "The magnetic order is undecided, since the lowest states are too close to rank with confidence.", "Spin–orbit coupling takes the ground state's density of states at the Fermi level from 0.43 to 0.31 per eV per atom."]}, "run_times": {"this_property": ["r²SCAN+rVV10 single point with band energies, 5 runs (4 atoms, 3,136 k-points, spin-polarised): from 13 s (bands at 320 k-points) to 33 s (bands at 266 k-points) on 16 vCPUs, summing to 2.0 min.", "BoltzTraP2, band interpolation and Boltzmann transport, 3 runs (4 atoms, 3 bands): from 3 s (98 irreducible k-points) to 4 s (663 irreducible k-points) on 4 vCPUs (AMD EPYC), summing to 10 s.", "Together these used 33 vCPU-minutes."]}}